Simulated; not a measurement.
{"formula": "La2AlVO6", "space_group": "P2_1/c", "property": "electric field gradients and quadrupole couplings", "method": {"name": "r²SCAN+U (U = 1 eV on V)", "program": "dft", "known_error": "In our tests on 74 crystals, none a known magnet or with a U, 83 quadrupole couplings lay typically 10% from the measured ones, but small ones can be far off, and in four salts with nearly degenerate d orbitals Fe's Mössbauer splittings were mostly 1.6 to 3 times too large."}, "notes": ["The gradients are for atoms at rest. Vzz is the tensor's principal value of largest size. A coupling is the size of eQVzz/h, for the isotope's tabulated quadrupole moment Q (Stone, IAEA, INDC(NDS)-0833, 2021). A site's number counts its element's sites in the structure's order.", "The gradients are those of the magnetic state, whose order, uneven filling of the orbitals or slight distortion can give a site a gradient or an asymmetry that the structure's symmetry forbids. Where it makes a site's atoms differ, the largest is given. An NQR line leaves out the hyperfine field of that order, which would split it.", "The remaining notes are on the crystal's structure and ground state.", "In our tests on oxides, the gap in r²SCAN with a U missed measured ones by 0.5 eV on average, and was about as often too wide as too narrow.", "r²SCAN+U can choose the wrong magnetic order, or give one to a crystal that really has none."], "caution": "Some of these results are doubtful; see the notes after them.", "values": {"sites": {"La": {"Vzz_1e21_V_per_m2": -9.07, "asymmetry": 0.42, "isotope": "139La", "quadrupole_coupling_size_MHz": 45.2, "highest_NQR_line_MHz": 9.51}, "Al": {"Vzz_1e21_V_per_m2": 0.193, "asymmetry": 0.93, "Vzz_axis": "at 33° to its shortest bond (to O)", "isotope": "27Al", "quadrupole_coupling_size_MHz": 0.685, "highest_NQR_line_MHz": 0.183}, "V": {"Vzz_1e21_V_per_m2": -7.67, "asymmetry": 0.13, "isotope": "51V", "quadrupole_coupling_size_MHz": 9.64, "highest_NQR_line_MHz": 2.06}, "O1": {"Vzz_1e21_V_per_m2": 2.03, "asymmetry": 0.82, "isotope": "17O", "quadrupole_coupling_size_MHz": 1.26, "highest_NQR_line_MHz": 0.342}, "O2": {"Vzz_1e21_V_per_m2": -2.13, "asymmetry": 0.94, "isotope": "17O", "quadrupole_coupling_size_MHz": 1.32, "highest_NQR_line_MHz": 0.353}, "O3": {"Vzz_1e21_V_per_m2": 2.61, "asymmetry": 0.56, "isotope": "17O", "quadrupole_coupling_size_MHz": 1.62, "highest_NQR_line_MHz": 0.46}}}, "structure": {"cell": {"a": 5.454, "b": 5.414, "c": 9.53, "beta": 124.85}, "sites": [["La", "4e", 0.2469, 0.0123, 0.7497], ["Al", "2a", 0, 0, 0], ["V", "2d", 0.5, 0, 0.5], ["O", "4e", 0.1974, 0.2394, 0.4672], ["O", "4e", 0.2266, 0.7302, 0.4669], ["O", "4e", 0.3028, 0.0043, 0.2398]], "relaxed_in": "r²SCAN+U (U = 1 eV on V)", "starting_structure": "a calculated one from the Alexandria database"}, "ground_state": {"method": "r²SCAN+U", "program": "dft", "energy_above_hull_meV_per_atom": 9, "magnetic_order": "antiferromagnetic"}, "notes_on_the_results": {"notes": ["By Löwdin's projections, Al's p orbital along the axis of Vzz holds 0.46 electrons, and the two across it 0.46 each on average. These counts move charge from anions to cations, so they compare only between sites with like neighbours, and to about 0.03 electron. In our tests an imbalance of under 0.2 electron followed the gradient poorly.", "Where the asymmetry is near 1, Vzz's sign and axis say little.", "The remaining notes are on the crystal's structure and ground state.", "The electrons with a U may settle in several states, and this is the lowest that a search found in this cell."]}, "run_times": {"this_property": ["r²SCAN+U single point with electric field gradients (20 atoms, 200 k-points, spin-polarised): 59 s on 16 vCPUs (AMD EPYC).", "r²SCAN+U single point (20 atoms, 200 k-points, spin-polarised): 59 s on 16 vCPUs (AMD EPYC).", "Together these used 31 vCPU-minutes."]}}